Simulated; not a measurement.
{"formula": "La4RuAg", "space_group": "F-43m", "property": "plasma frequency and Fermi velocity", "method": {"name": "r²SCAN", "program": "The DFT code and BoltzTraP2 26.3.1", "known_error": "In our tests on 28 metals, its plasma frequencies missed the measured ones by 13% in the median and were mostly too high, most of all in the magnets Fe and FeSn, at 1.7 and 2.6 times the measured."}, "notes": ["BoltzTraP2 interpolated the bands from 220 irreducible k-points. The sums over the Fermi surface are at 300 K, without spin–orbit coupling. The plasma frequency is Drude's, unscreened. All electrons are taken to have one mean free path λ, which isn't calculated. Correlations that make electrons heavier are left out."], "structure": {"cell": {"a": 14.079}, "sites": [["La", "16e", 0.0982, 0.0982, 0.0982], ["La", "24f", 0.3091, 0, 0], ["La", "24g", 0.5612, 0.25, 0.25], ["Ru", "16e", 0.8862, 0.8862, 0.8862], ["Ag", "16e", 0.3281, 0.3281, 0.3281]], "relaxed_in": "r²SCAN", "starting_structure": "a calculated one from the Alexandria database"}, "values": {"plasma_frequency_eV": 1.24, "rms_fermi_velocity_1e5_m_per_s": 1.35, "resistivity_times_mean_free_path_1e-16_ohm_m2": 46.2}, "ground_state": {"method": "r²SCAN", "program": "dft", "energy_above_hull_meV_per_atom": 19, "magnetic_order": "none"}, "notes_on_the_results": {"notes": ["On their own k-mesh, these sums have 0.94 states per eV and atom at the Fermi level."]}, "run_times": {"this_property": ["r²SCAN single point with band energies, 9 runs (24 atoms, 4×4×4 k-mesh): from 21 s (bands at 20 k-points) to 6.1 min (bands at 220 k-points) on 16 vCPUs, summing to 24 min.", "BoltzTraP2, band interpolation and Boltzmann transport, 5 runs (24 atoms): from 3 s (13 bands, 10 irreducible k-points) to 6 s (14 bands, 220 irreducible k-points) on 4 vCPUs (AMD EPYC), summing to 19 s.", "Together these used 6.3 vCPU-hours."]}}